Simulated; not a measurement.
{"formula": "Ti3AlC2", "space_group": "P6_3/mmc", "property": "lattice thermal conductivity", "of": {"temperature_K": 300}, "method": {"name": "the phonons' Boltzmann equation with three-phonon, four-phonon and isotope scattering but none by electrons, and wave-like tunnelling between branches, on forces from r²SCAN", "program": "The DFT code, phono3py 4.13 and FourPhonon 1.3, with our own scripts for the force constants", "known_error": "In our test on six metals, against the lattice's part in published calculations that have the electrons' scattering, three came within 15% and three were about 2 to 4 times too high, and four carbides and nitrides that we checked for their high values were 4 to 9 times too high."}, "notes": ["The crystal is taken as perfectly ordered, and any mixing of its elements on one kind of site, as in a solid solution, would usually lower the conductivity, and greatly if their masses differ widely.", "The conductivity is a mean over directions, for the perfect lattice as it is at 0 K, whether or not that survives to this temperature.", "The force constants were fitted to the forces in 62 randomly displaced supercells, without the long-range forces of Born charges, which need a gap.", "In r²SCAN the crystal has no gap, or one of under 0.1 eV. Heat that electrons carry, which is most of a good metal's, is left out, and so is their scattering of phonons. In our test, InAs, InSb and black phosphorus, whose calculated gaps are under 0.1 eV, came within 13% of their measured conductivities. Cu, TiC and θ-TaN came within 15% of the lattice's part in published calculations that have that scattering, but W was 4 times as high. Al was about 2 to 3.5 times as high as published even without it.", "The strongest bonds set the cubic forces' share, which says little of a loosely held atom.", "The carriers' medians are weighted by the heat that each mode carries, and that of the free path needn't be the product of the other two. These medians follow whichever modes still carry the heat, so more scattering can raise them.", "The carriers' speed along a direction is only its part that way, and the figures that name no direction are of the mean.", "Branches are counted from the lowest at each wavevector.", "The phonons' mesh has 675 wavevectors, and a listed mode's share of the heat is that of all its equivalent wavevectors together. The modes nearest Γ also stand for the longer waves that the mesh misses, so their shares, and those of the lowest frequencies, depend on the mesh.", "Tunnelling between branches is in the conductivity, and is left out of the shares of the heat and of the medians. Tunnelling isn't calculated again for any figure in grains, with one isotope or without four-phonon scattering.", "The grains' walls are taken to scatter every phonon.", "The heat capacity and the diffusivity too are the vibrations' alone.", "The supercells' electrons are smeared by 0.2 eV, which weakens any anomaly that comes from the Fermi surface.", "Wavevectors q are in the reciprocal axes of the conventional cell."], "structure": {"cell": {"a": 3.069, "c": 18.631}, "sites": [["Ti", "2a", 0, 0, 0], ["Ti", "4f", "1/3", "2/3", 0.1271], ["Al", "2b", 0, 0, 0.25], ["C", "4f", "1/3", "2/3", 0.5694]], "relaxed_in": "r²SCAN", "starting_structure": "a calculated one from the Materials Project"}, "values": {"conductivity_W_per_m_K": 34, "conductivity_by_axis_W_per_m_K": {"a": 42, "b": 42, "c": 18}, "isotopically_pure_conductivity_W_per_m_K": 38, "conductivity_in_100_nm_grains_W_per_m_K": 21, "lattice_thermal_diffusivity_mm2_per_s": 14, "isochoric_heat_capacity_MJ_per_m3_K": 2.43, "heat_carriers": {"median_free_path_nm": 51, "median_speed_km_per_s": 3.5, "median_lifetime_ps": 14, "percent_of_heat_capacity_that_carries_half_the_heat": 4.4}, "heat_carriers_along_the_best_direction": {"median_speed_km_per_s": 2.8, "median_lifetime_ps": 14, "percent_of_heat_capacity_that_carries_half_the_heat": 2.9}, "heat_carriers_along_the_worst_direction": {"median_speed_km_per_s": 2.5, "median_lifetime_ps": 15, "percent_of_heat_capacity_that_carries_half_the_heat": 1.3}, "frequency_below_which_heat_is_carried_cm-1": {"50%": 188, "90%": 270}, "percent_of_heat_by_frequency_cm-1": {"0 to 50": 6, "50 to 100": 19, "100 to 150": 14, "150 to 200": 17, "200 to 250": 27, "250 to 300": 12, "over 300": 5}, "percent_of_heat_by_branch": {"1": 9, "2": 10, "3": 9, "4": 5, "5": 14, "6": 8, "7 to 36": 45}, "modes_that_carry_the_most_heat": [{"branch": 3, "at": "q = (1/15, 0, 0)", "equivalent_wavevectors": 6, "frequency_cm-1": 77, "speed_km_per_s": 8.8, "lifetime_ps": 35, "percent_of_heat": 3.8}, {"branch": 2, "at": "q = (1/15, 0, 0)", "equivalent_wavevectors": 6, "frequency_cm-1": 48, "speed_km_per_s": 5.6, "lifetime_ps": 60, "percent_of_heat": 2.7}, {"branch": 5, "at": "q = (1/15, 0, 1/3)", "equivalent_wavevectors": 12, "frequency_cm-1": 90, "speed_km_per_s": 8.2, "lifetime_ps": 17, "percent_of_heat": 2.6}, {"branch": 1, "at": "q = (1/15, 0, 1/3)", "equivalent_wavevectors": 12, "frequency_cm-1": 57, "speed_km_per_s": 5.2, "lifetime_ps": 36, "percent_of_heat": 2.3}, {"branch": 2, "at": "q = (1/15, 0, 1/3)", "equivalent_wavevectors": 12, "frequency_cm-1": 58, "speed_km_per_s": 5.5, "lifetime_ps": 27, "percent_of_heat": 1.9}, {"branch": 10, "at": "q = (2/15, 1/15, 1/3)", "equivalent_wavevectors": 24, "frequency_cm-1": 193, "speed_km_per_s": 4.6, "lifetime_ps": 26, "percent_of_heat": 1.7}, {"branch": 1, "at": "q = (1/15, 0, 0)", "equivalent_wavevectors": 6, "frequency_cm-1": 46, "speed_km_per_s": 5.5, "lifetime_ps": 37, "percent_of_heat": 1.6}, {"branch": 3, "at": "q = (0, 0, 1/3)", "equivalent_wavevectors": 2, "frequency_cm-1": 50, "speed_km_per_s": 8.2, "lifetime_ps": 46, "percent_of_heat": 1.2}], "heat_capacity_weighted_anharmonic_linewidth_percent_of_frequency": 0.41, "cubic_forces_at_classical_thermal_displacements_percent_of_harmonic": 12, "four_phonon_percent_of_heat_carrying_phonons_scattering": 8, "tunnelling_percent_of_conductivity": 1}, "measured": ["Measured: thermal conductivity 40 W/(m K) (hexagonal MAX phase, ceramic, 298 K).", "Measured: thermal conductivity 14.6 W/(m K) (ceramic, along c)."], "ground_state": {"method": "r²SCAN", "program": "dft", "energy_above_hull_meV_per_atom": 0, "magnetic_order": "none"}, "notes_on_the_results": {"notes": ["The conductivity would be 14% higher without four-phonon scattering, and 5% lower in the relaxation-time approximation.", "Our own correction for the longest sound waves, which phono3py's mesh samples poorly, gives 8% of the conductivity.", "A separate calculation of its harmonic spectrum, by frozen waves, found no imaginary mode at its own wavevectors."]}, "run_times": {"this_property": ["Drawing of randomly displaced supercells: 1 s on 4 vCPUs (Intel Xeon).", "r²SCAN single point, 66 runs: from 12 s (36 atoms, 48 k-points) to 98 s (60 atoms, 70 k-points) on 16 vCPUs, summing to 45 min.", "phono3py and FourPhonon, phonon Boltzmann transport with three-phonon scattering and randomly sampled four-phonon processes, after a fit of force constants to given forces (12 atoms, 675 three-phonon q-points): 2.6 min on 16 vCPUs (Intel Xeon).", "Together these used 13 vCPU-hours."]}}